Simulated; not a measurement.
{"formula": "MnSnVF6", "space_group": "P-31c", "property": "relaxed structure and formation energy", "method": {"name": "r²SCAN+U (U = 1.7 eV on Mn and 1 eV on V)", "program": "dft", "known_error": "On oxides and halides with a U in our tests, it missed measured formation enthalpies by 0.03 eV per atom and volumes by 1% on average. Its competing phases and elements may have used any of our builds. Put on one zero, their energies agreed within 0.13 meV per atom in nine of ten, but about one magnetic run in fifty ended in another state."}, "notes": ["A learned potential took the relaxation's first steps, and DFT finished it. No distortion of lower symmetry was looked for, except any that an order of spins or orbitals brings, so the crystal may be unstable against one.", "The values with spin–orbit coupling rest on a further run, with no atom moved and the spins started along c. All the others leave it out.", "The hull is built from a list of measured and predicted phases of these elements, in the same method. Most of those were relaxed by a learned potential and then loosely by DFT, which in a few left the potential's cell as it was.", "The energies of the metals with a U, and of O₂, F₂ and Cl₂, each have a shift that is fitted to measured formation enthalpies.", "In our tests on fluorides of Cr and Co, the method favoured the metal's higher valence by about 0.2 eV per metal atom, which bears on the energy above the hull.", "Our list of phases has no other structure of this formula, so none was compared.", "In our tests on five chlorides and bromides, the gap in r²SCAN with a U was up to 1.5 eV too narrow. We have tested no fluoride, whose gap may be several eV too narrow.", "r²SCAN+U can choose the wrong magnetic order, or give one to a crystal that really has none."], "caution": "Some of these results are doubtful; see the notes after them.", "structure": {"cell": {"a": 5.51, "c": 10.173}, "sites": [["Mn", "2c", "1/3", "2/3", 0.25], ["Sn", "2b", 0, 0, 0], ["V", "2d", "2/3", "1/3", 0.25], ["F", "12i", 0.0049, 0.3569, 0.6395]], "relaxed_in": "r²SCAN+U (U = 1.7 eV on Mn and 1 eV on V)", "before_relaxation": {"source": "a calculated one from the Alexandria database", "space_group": "P-31c", "cell": {"a": 5.618, "c": 10.211}, "sites": [["Mn", "2c", "1/3", "2/3", 0.25], ["Sn", "2b", 0, 0, 0], ["V", "2d", "2/3", "1/3", 0.25], ["F", "12i", 0.0029, 0.3552, 0.6395]]}}, "values": {"formation_energy_eV_per_atom": -2.723, "energy_above_hull_meV_per_atom": 84, "band_gap_eV": 2.0, "gap_is_direct": false, "least_direct_gap_eV": 2.17, "density_g_per_cm3": 4.2, "volume_Å3_per_atom": 14.86, "magnetic_order": "ferrimagnetic", "kind_of_order_is_decided_in_this_method": false, "net_moment_μB_per_formula_unit": 2.0, "formation_energy_with_spin_orbit_eV_per_atom": -2.718, "band_gap_with_spin_orbit_eV": 1.97, "dimensions_of_bonding": 3, "is_polar": false, "nearest_neighbours_Å": {"V–F": 2.09, "Mn–F": 2.12, "Sn–F": 2.41}, "neighbours": {"Mn": "6 F at 2.12 Å [MnF₆ octahedron, angles 81 to 95°]", "Sn": "6 F at 2.41 Å [SnF₆ octahedron]", "V": "6 F at 2.09 Å [VF₆ octahedron, angles 83 to 94°]", "F": "1 V at 2.09 Å, 1 Mn at 2.12 Å (V–F–Mn 98°) and 1 Sn at 2.41 Å"}, "shortest_distances_of_other_pairs_Å": {"Mn–V": 3.18}, "lowest_mixture_of_other_formulas": [{"formula": "VF3", "space_group": "R-3c", "share_of_atoms": 0.444, "formation_energy_eV_per_atom": -3.193, "structure_is_from": "the Materials Project"}, {"formula": "MnF2", "space_group": "P4_2/mnm", "share_of_atoms": 0.333, "formation_energy_eV_per_atom": -2.953, "structure_is_from": "the Materials Project"}, {"formula": "SnF2", "space_group": "Pbcn", "share_of_atoms": 0.167, "formation_energy_eV_per_atom": -2.42, "structure_is_from": "our own calculations"}, {"formula": "Sn", "share_of_atoms": 0.056}], "energy_above_that_mixture_meV_per_atom": 84}, "notes_on_the_results": {"notes": ["Through its 6 F, Mn shares edges with 3 V, and corners with 6 Sn. Through its 6 F, Sn shares corners with 6 Mn and 6 V. Through its 6 F, V shares edges with 3 Mn, and corners with 6 Sn.", "The formation energy is relative to Mn's fitted energy, grey Sn, V's fitted energy and F₂'s fitted energy.", "The SnF₂ in the mixture lies 4 meV per atom below a measured form, which is in space group C2/c (COD 1523455).", "The magnetic order is undecided, since the lowest states are too close to rank with confidence.", "The gap depends on the order: in r²SCAN+U and on the same k-points, another state, with opposed spins and no net moment, has a gap that is 0.11 eV wider.", "Occupations of the d shells' natural orbitals, out of 1 for each spin, with U = 1.7 eV on Mn and 1 eV on V: Mn, majority 1.00 × 3, 0.99 × 2 and minority 0.07 × 2, 0.02 × 3; V, majority 0.99 × 3, 0.11 × 2 and minority 0.10 × 2, 0.03 × 3.", "The band gap runs from the top of the valence bands at a point near k = (0.66, −0.32, 0.28) in the minority spin to the bottom of the conduction bands at Γ in the other. The least direct gap within one spin lies at Γ. Here k is in the reciprocal axes of the conventional cell."]}, "run_times": {"relaxation_and_ground_state": ["The learned potential PET-OMat, first guess at the structure, which DFT may not use (18 atoms): 9 s on 4 vCPUs (AMD EPYC).", "r²SCAN+U single point, 8 runs (18 atoms, spin-polarised): from 11 s (48 k-points, light settings) to 20 s (48 k-points) on 4 vCPUs (AMD EPYC), summing to 2.0 min.", "r²SCAN+U single point, 8 runs (36 atoms, spin-polarised, light settings): from 9 s (24 k-points) to 14 s (32 k-points) on 16 vCPUs (AMD EPYC), summing to 88 s.", "r²SCAN+U relaxation, 4 runs (18 atoms, spin-polarised): from 15 s (48 k-points, 7 steps) to 36 s (196 k-points, 6 steps) on 16 vCPUs (AMD EPYC), summing to 90 s.", "r²SCAN+U single point with band energies, 3 runs (18 atoms, 196 k-points, spin-polarised): from 11 s (bands at 21 k-points) to 17 s (bands at 37 k-points) on 16 vCPUs (AMD EPYC), summing to 41 s.", "r²SCAN+U single point with band energies (18 atoms, 32 k-points, bands at 12 k-points, spin-polarised): 16 s on 4 vCPUs (AMD EPYC).", "r²SCAN+U+SOC single point with band energies (18 atoms, 32 k-points, bands at 12 k-points): 65 s on 16 vCPUs (AMD EPYC).", "Together these used 85 vCPU-minutes."]}}